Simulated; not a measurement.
{"formula": "SrCaMnTe3", "space_group": "Cmcm", "property": "refractive index and optical absorption", "method": {"name": "r²SCAN+rVV10 by independent particles, moved to HSE06's gap, without excitons, local fields, phonons or spin–orbit coupling", "program": "dft", "known_error": "We have no test on magnets, and in our tests on 54 other crystals with direct gaps over 1.2 eV, it missed the refractive index measured below the gap by 3% on average."}, "notes": ["In a magnet one shift for all transitions is crude, and those within an ion's own shell, which colour many such crystals, are missing. If p, d or f levels of Te form a band edge, spin–orbit coupling mixes them, which can brighten a weak or forbidden transition, though not one that parity forbids, and can shrink the spread between polarisations.", "Spin–orbit coupling, which is left out, narrows the band gap by an estimated 0.18 eV, and may move the onsets by as much.", "The onsets share the error of HSE06's gap. In our tests on eight chalcogenides of divalent manganese, HSE06 missed the measured gap by 0.3 eV on average, and was about 1 eV too narrow in the one oxide.", "The remaining notes are on the crystal's structure and ground state.", "Without a U, the gap in r²SCAN+rVV10 of a compound with moments on an open d shell can be several times too narrow.", "With spin–orbit coupling a gap in r²SCAN+rVV10 is usually too narrow, so it needn't be nearer the real one than the gap without.", "r²SCAN+rVV10 can choose the wrong magnetic order, or give one to a crystal that really has none."], "caution": "Some of these results are doubtful; see the notes after them.", "values": {"refractive_index_at_long_wavelengths": 2.55, "electronic_permittivity": 6.48, "refractive_index_at_589_nm": 2.81, "refractive_index_at_589_nm_by_polarisation": {"along a": 2.82, "along b": 2.77, "along c": 2.85}, "birefringence_at_long_wavelengths": 0.022, "birefringence_at_589_nm": 0.074, "abbe_number": null, "onset_of_direct_absorption_at_1_per_μm_eV": 2.63, "onset_above_band_gap_eV": 0.46, "onset_of_direct_absorption_at_10_per_μm_eV": 2.83, "direct_absorption_at_589_nm_per_μm": 0, "efficiency_of_an_ideal_solar_cell_0.5_μm_thick_by_direct_absorption_percent": 10.4}, "structure": {"cell": {"a": 4.447, "b": 14.626, "c": 11.74}, "sites": [["Sr", "4c", 0, 0.2426, 0.25], ["Ca", "4a", 0, 0, 0], ["Mn", "4c", 0, 0.528, 0.25], ["Te", "4c", 0, 0.9175, 0.25], ["Te", "8f", 0, 0.3572, 0.5706]], "relaxed_in": "r²SCAN+rVV10", "starting_structure": "a calculated one from the Open Quantum Materials Database"}, "ground_state": {"method": "r²SCAN+rVV10", "program": "dft", "energy_above_hull_meV_per_atom": 44, "magnetic_order": "antiferromagnetic"}, "notes_on_the_results": {"notes": ["Every transition is moved up by 0.52 eV, which makes the least direct gap 2.31 eV, as in HSE06. The band gap in HSE06 is 2.17 eV, and without phonons nothing is absorbed between the two.", "The transition across r²SCAN+rVV10's least direct gap is weak: its Kane energy 2|p|²/m is 0.36 eV, as a mean over polarisations (0.00 along a, 0.00 along b and 1.1 along c). The first transition at that point whose mean Kane energy is 1 eV or more lies 0.99 eV higher.", "Direct absorption that is under 1 per μm, but can still matter in a thick piece, begins at the least direct gap of 2.31 eV.", "Some polarisation reaches 1 per μm at 2.38 eV, and at 2.69 eV all of them do, a spread of 0.31 eV. By axis, it is first reached at 2.67 eV along a, 2.68 eV along b and 2.38 eV along c.", "Up to 9 eV, the mean ε₂, smoothed by 0.1 eV, has a peak of 9.0 at 5.4 eV.", "The mean index rises by 0.3253 from 656 to 486 nm, for an Abbe number of 5.6, which doesn't count, since the crystal absorbs at or near those wavelengths.", "Sunlight (AM1.5G) offers 11.2 mA/cm² above the band gap of 2.17 eV, of which a film 500 nm thick on a mirror, with no reflection at its front, absorbs 6.1 by direct transitions. With only the radiative loss of a perfect absorber with that gap, a film's efficiency would be 10.4%.", "The order of its spins splits polarisations that the given structure makes alike, so the spread of the onsets is unsure, and the birefringence may owe something to that order.", "The remaining notes are on the crystal's structure and ground state.", "The ground state's band edges weren't searched for again with spin–orbit coupling, so its gap with that may be too wide."]}, "run_times": {"this_property": ["HSE06 single point with band energies (24 atoms, 12 k-points, bands at 6 k-points, spin-polarised): 91 s on 32 vCPUs (AMD EPYC).", "r²SCAN+rVV10 single point with independent-particle optics (24 atoms, 60 k-points, 358 bands, k·p interpolation between the k-points, spin-polarised): 4.3 min on 16 vCPUs (AMD EPYC).", "r²SCAN+rVV10 single point with independent-particle optics (24 atoms, 60 k-points, 1 k-point for the optics, 107 empty bands, spin-polarised): 2.1 min on 16 vCPUs (AMD EPYC).", "Together these used 2.5 vCPU-hours."]}}